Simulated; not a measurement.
{"series": "N(CH3)2* → CH3NCH2* + H* on Al₃Ti(110)", "what_changes": "the layer that covers the face", "about": "These values are gathered from the members' own records, and the series may have further members that aren't given here. A pair of members is compared in the methods that have both. The methods disagree on it if two put it in opposite orders, each by more than any stated margin, and it's otherwise too close to tell if one is within that margin. Signs are counted likewise. A percentage is null where the mean size is within the margin. Agreement between methods doesn't show that they're right.", "quantities": [{"quantity": "the top above the reactants, in eV", "methods_and_checks": ["Plane-wave PAW DFT. rev-vdW-DF2 made the structures and vibrations, from starts that learned potentials proposed, and r²SCAN+rVV10, optB88-vdW and RPBE are single points on those structures. optB88-vdW is close kin to rev-vdW-DF2, so their agreement shows little. RPBE has no dispersion, so it binds large fragments too weakly, to the slab and to each other. A star marks what is adsorbed. Energies are electronic, with no zero-point energy unless they say so. PET-MAD ran with D3 dispersion. A covered cell keeps its whole layer, and no barrier to getting through that is counted. Against 15 barriers of small molecules on Ru, Rh, Ir and NiAl, derived from measurements (three are those of functionals that match molecular beams, one of them RPBE), the mean absolute error was 0.41 eV (46% of the mean size) in rev-vdW-DF2, 0.50 (55%) in r²SCAN+rVV10, 0.35 (39%) in optB88-vdW and 0.16 (18%) in RPBE. On average rev-vdW-DF2 put the 7 from the gas 0.56 eV (77%) too low, the 5 splittings on the surface 0.29 eV (31%) too low and the 3 recombinations 0.28 eV (22%) too high. In rev-vdW-DF2, 29 differences between them of over 0.2 eV (0.87 on average) were 58% off, and 86% had the right sign. So rev-vdW-DF2 missed our pass mark (0.2 eV and 25%, with differences under 50% off and 85% right in sign). RPBE met it. Trends between faces are barely tested. No measured case had a halogen, a precursor or a large ligand, or was on Mo or a silicide. That check is of clean faces. Among spectators only two values were checked, water's binding among O on Ru and CO's barrier to burning among O on Rh (with 0.44 of a layer, against the measured 0.5), and the mean absolute error was 0.18 eV (20% of the mean size) in rev-vdW-DF2, 0.33 (37%) in r²SCAN+rVV10, 0.18 (21%) in optB88-vdW and 0.27 (30%) in RPBE. These are too few for a pass."], "members": [{"member": "none", "rev-vdW-DF2": 1.24, "r²SCAN+rVV10": 1.33, "optB88-vdW": 1.31, "RPBE": 1.48}, {"member": "C*, 16 in the cell, or 11.4 a nm²", "note": "Its own record lists doubts.", "rev-vdW-DF2": 1.24, "r²SCAN+rVV10": 1.33, "optB88-vdW": 1.22, "RPBE": 1.17}], "agreement": {"margin": 0.05, "all methods but RPBE": {"on_each_member's_sign": {"agree": 2, "disagree": 0}, "on_each_pair's_order": {"agree": 0, "disagree": 0, "too_close_to_tell": 1}}, "all methods": {"on_each_member's_sign": {"agree": 2, "disagree": 0}, "on_each_pair's_order": {"agree": 0, "disagree": 0, "too_close_to_tell": 1}}, "r²SCAN+rVV10 against rev-vdW-DF2": {"on_each_member's_sign": {"agree": 2, "disagree": 0}, "on_each_pair's_order": {"agree": 0, "disagree": 0, "too_close_to_tell": 1}, "mean_difference": 0.09, "mean_absolute_difference_as_percent_of_the_mean_size": 7.3, "mean_absolute_difference_in_changes_between_members_as_percent_of_their_mean_size": null}, "optB88-vdW against rev-vdW-DF2": {"on_each_member's_sign": {"agree": 2, "disagree": 0}, "on_each_pair's_order": {"agree": 0, "disagree": 0, "too_close_to_tell": 1}, "mean_difference": 0.025, "mean_absolute_difference_as_percent_of_the_mean_size": 3.6, "mean_absolute_difference_in_changes_between_members_as_percent_of_their_mean_size": null}, "RPBE against rev-vdW-DF2": {"on_each_member's_sign": {"agree": 2, "disagree": 0}, "on_each_pair's_order": {"agree": 0, "disagree": 0, "too_close_to_tell": 1}, "mean_difference": 0.085, "mean_absolute_difference_as_percent_of_the_mean_size": 12.5, "mean_absolute_difference_in_changes_between_members_as_percent_of_their_mean_size": null}}}]}